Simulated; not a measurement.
{"formula": "Zn4Ga4Al3", "space_group": "P-1", "property": "optical response and colour of a metal", "method": {"name": "r²SCAN", "program": "dft", "known_error": "In our tests on 21 metals, its reflectance near 633 nm missed the measured one by 4 percentage points in the median, but by 19 to 28 in copper, TiN and AuAl₂, and in an earlier test by 38 in VN."}, "notes": ["The spectrum is that of independent particles, without local fields or spin–orbit coupling. The free electrons' damping isn't calculated, but taken as 0.1 eV. The transitions between bands are smeared by 0.1 eV, and their lifetimes, which would smooth peaks and dips, are left out.", "A reflectance is a flat surface's at normal incidence, and the colour is that of its mirror reflection in daylight. They and ε are means over polarisations. The film is free-standing and has that mean ε, and the sunlight is AM1.5G. The sphere is far smaller than the wavelength, and a value for a range is a mean over photon energy. The dip is the lowest clear local minimum from 390 to 750 nm, and its place is only rough.", "The lowest plasmon is taken as the first energy at which ε₁ rises through zero with an ε₂ under 2, or under 5 if that zero is sharp. The strongest peak of energy loss can lie far higher. Over 8 eV ε₁ often grazes zero, so the plasmon can be many eV wide, and another zero could have counted. Its energy hasn't been tested against measurement.", "The remaining notes are on the crystal's structure and ground state.", "The crystal's structure is within 0.1 Å of space group C2/m."], "caution": "The crystal's structure or ground state is in some doubt; see the notes after the results.", "structure": {"cell": {"a": 2.814, "b": 7.348, "c": 9.295, "alpha": 105.74, "beta": 90.15, "gamma": 100.5}, "sites": [["Zn", "2i", 0.3413, 0.657, 0.9288], ["Zn", "2i", 0.4069, 0.8137, 0.4419], ["Ga", "2i", 0.2616, 0.5292, 0.6355], ["Ga", "2i", 0.4618, 0.9197, 0.7306], ["Al", "1a", 0, 0, 0], ["Al", "2i", 0.1307, 0.2722, 0.8155]], "relaxed_in": "r²SCAN", "starting_structure": "a calculated one from the Alexandria database"}, "values": {"unscreened_plasma_energy_of_free_electrons_eV": 8.76, "least_unscreened_plasma_energy_over_polarisations_eV": 7.59, "polarisation_of_plasmon_and_onset": "in the direction in which the crystal conducts best", "lowest_plasmon_eV": 13.96, "interband_onset_eV": null, "reflectance_percent": {"450 nm": 85, "550 nm": 84, "633 nm": 81, "650 nm": 81}, "permittivity_at_633_nm": {"ε1": -35, "ε2": 35}, "dip_in_reflectance": {"wavelength_nm": 650, "reflectance_percent": 81}, "interband_ε2": {"0.5 eV": 148, "0.75 eV": 91, "1 eV": 66, "1.25 eV": 52, "1.5 eV": 43, "2 eV": 34, "3 eV": 10, "5 eV": 1.8}, "plasmonic_quality_−ε1/ε2_at_633_nm": 0.99, "colour_CIELAB": {"L*": 93, "a*": -1, "b*": -1, "C*": 2}, "sunlight_absorbed_by_an_opaque_piece_percent": 15, "daylight_through_a_10_nm_film_percent": 8, "width_of_hyperbolic_range_eV": 0.0, "absorption_of_a_small_sphere_in_water_um2_per_um3": {"400 to 700 nm": 4.2, "700 to 1350 nm": 1.4}, "mean_interband_ε2_from_800_to_2500_nm": 74}, "ground_state": {"method": "r²SCAN", "program": "dft", "energy_above_hull_meV_per_atom": 78, "magnetic_order": "none"}, "notes_on_the_results": {"notes": ["The free electrons' plasma energy is 8.76 eV (10.4 at 37° from c, 8.0 at 5° from a and 7.6 at 53° from c). The plasmon is given for light polarised in the direction in which the crystal conducts best. With the transitions between bands, the lowest plasmon lies at 13.96 eV, where that polarisation's ε₁ rises through zero and ε₂, with the free electrons' part, is 0.25.", "For light polarised in the direction in which the crystal conducts best, the ε₂ of the transitions between bands is already over 1 at 0.3 eV, the lowest energy that is looked at, so no onset is given. A clear window, in which it stays under 1 just above the plasmon, is looked for only where the plasmon lies under 5 eV.", "At 633 nm, by axis, ε is −48 + 21i at 35° from b, −34 + 36i along a and −21 + 48i at 49° from c. Depending on the polarisation, the reflectance runs from 74 to 90%, a contrast of 15 points by the unrounded values.", "The absorption of a small sphere of it in water has no strong, clear peak between 0.5 and 5 eV, but rises to 37 μm² per μm³ by 5 eV. The sphere's plasmon needs ε₁ near −3.5 and a small ε₂.", "The remaining notes are on the crystal's structure and ground state.", "The crystal's relaxation moved far from the starting structure."]}, "run_times": {"this_property": ["r²SCAN single point with independent-particle optics (11 atoms, 384 k-points, 112 bands, k·p interpolation between the k-points): 94 s on 16 vCPUs (AMD EPYC)."]}}